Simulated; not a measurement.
{"formula": "MgAg3Au4", "space_group": "I4/mmm", "property": "Mössbauer parameters", "of": {"nucleus": "197Au"}, "method": {"name": "r²SCAN", "program": "dft", "known_error": "Those of linear gold(I) were 11 to 38% too small, and those of square-planar gold(III) up to 1.9 mm/s off, most of all where the measured one is near zero."}, "notes": ["Spin–orbit coupling is left out, which can move the gradients at and beside Au. In our tests it moved some heavy elements' by next to nothing, and Bi's in Bi₂Se₃ by over half.", "Where the asymmetry is near 1, the signs and Vzz's axis say little."], "structure": {"cell": {"a": 4.111, "c": 16.381}, "sites": [["Mg", "2a", 0, 0, 0], ["Ag", "2b", 0, 0, 0.5], ["Ag", "4e", 0, 0, 0.2515], ["Au", "8g", 0, 0.5, 0.1226]], "relaxed_in": "r²SCAN", "starting_structure": "a calculated one from the Alexandria database"}, "values": {"sites": {"Au": {"isomer_shift_mm_per_s": null, "quadrupole_splitting_mm_per_s": -0.75, "Vzz_1e21_V_per_m2": -6.23, "asymmetry": 0.93, "Vzz_axis": "at right angles to c"}}}, "ground_state": {"method": "r²SCAN", "program": "dft", "energy_above_hull_meV_per_atom": 13, "magnetic_order": "none"}, "notes_on_the_results": {"notes": ["The parameters are for atoms at rest. Velocities are for the γ ray of 77.3 keV. The splitting has the sign of eQVzz, for the ground level's tabulated quadrupole moment Q of +547 mb (Stone, IAEA, INDC(NDS)-0833, 2021).", "At Au the isomer shift comes out as +1.39 mm/s.", "By Löwdin's projections in the DFT code, Au's d orbitals hold 9.79 electrons, and dxy + dx²−y² − (dxz + dyz)/2 − dz² is +0.01, with z along the axis of Vzz. These counts move charge from anions to cations, so they compare only between sites with like neighbours, and to about 0.03 electron. A positive imbalance makes Vzz more positive, but uneven p orbitals, which aren't counted, often outweigh it.", "The isomer shift is against a source in Pt, from the density at the nucleus by a straight line that is fitted to the measured shifts of 12 sites. It misses those by nearly a fifth of their range, so the shift isn't given as a value."]}, "run_times": {"this_property": ["r²SCAN single point with electric field gradients (8 atoms, 3,087 k-points): 95 s on 4 vCPUs (Intel Xeon).", "r²SCAN single point with electric field gradients on a coarser k-mesh as a check (8 atoms, 1,600 k-points): 36 s on 4 vCPUs (Intel Xeon).", "r²SCAN single point (8 atoms, 675 k-points): 24 s on 4 vCPUs (AMD EPYC).", "Together these used 10 vCPU-minutes."]}}